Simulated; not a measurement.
{"what": "Modifying a surface, as before an etch: added O, on Ge(100)-(2×1), with one Cl on each dimer atom", "coverage": "2 O atoms in the cell, which is 1.6 per nm², or 1/4 for each (1×1) cell of the unreconstructed face", "series": "The coverage changes, through 1, 2, 4, 8, 16 and 24 in the cell.", "method": "Plane-wave PAW DFT in our DFT code, with a smooth cutoff centred on 570 eV, a Γ-centred 3×3 mesh, a dipole correction, and Gaussian smearing of 0.02 eV, extrapolated to zero. Slabs and gases were relaxed in r²SCAN+rVV10. RPBE, rev-vdW-DF2 and HSE06 are single points on the r²SCAN+rVV10 structures and lattice, and of those only rev-vdW-DF2 has dispersion. The cell keeps the untreated lattice, so a modified layer can be strained. Energies have no zero-point, thermal or spin–orbit terms, and none is a barrier. Each slab's energy had a search for lower electronic states, spin-polarised ones included (a lighter one in HSE06). Each gas is the lowest of a few shapes, in each functional's own lowest spin, which needn't be the measured ground state.", "starting_surface": "Cl₈Ge₅₆H₁₆, over 128.0 Å². The slab was cut from the bulk crystal, with 7 atomic layers and an H-capped back. The lowest 2 layers and their H are held.", "search": "Basin hopping with short anneals, on the learned potentials PET-MAD-XS and PET-MAD-S (1.6), which have no spin, tried 4,528 structures, with the added atoms on the surface, in its bonds and beneath it. The surface's own atoms could move, but none was added or lost. A structure didn't count if a molecule had come off, if two like added atoms had bonded, if one lay among the held atoms, or if it stood over 6 Å above the starting top. DFT calculated 8 of them and relaxed 2, with PET-MAD-S choosing the optimiser's steps. The lowest in this cell needn't be the real surface's form, nor one that it can reach.", "known_errors": "This kind's check against measurements passed for structures, and missed for energies and levels. In r²SCAN+rVV10, 25 bond lengths of adatoms on metals, Si and Ge were off by a mean 1.3% (0.03 Å), and the commonest site was right in all 30 layers, though for I on Ni(100) the lowest structure was a rebuilt one, and not the measured overlayer. It overbound H, O, Cl and I on metals by a mean 12% of the bond to the free atom (0.41 eV in 14 cases, against a mark of 8%), and by 28% in the four with a halogen. On those 14, rev-vdW-DF2 erred by 12% and RPBE by 5%. They take the lowest calculated coverage, which can be below the measured one. In r²SCAN+rVV10, eight changes of a work function, ionisation energy or electron affinity were off by a mean 38% (0.51 eV, against a mark of 25%), and 11 of 12 measured signs were right. The largest error was 87% (2.6 eV), for O on diamond, where the search found a rebuilt layer that the real surface needn't have. No binding energy was checked on a semiconductor. Against nine measured enthalpies of reactions among main-group gases, the bare electronic energies were off by a mean 2% (0.16 eV) in r²SCAN+rVV10, 8% in RPBE, 5% in rev-vdW-DF2 and 2% in HSE06. Against four of tungsten's fluorides, which also lack spin–orbit coupling, r²SCAN+rVV10 overbound by a mean 7% (0.9 eV). Removal energies haven't been checked against measurements, and aren't etch rates. They can jump by several eV between coverages, with how well the hole heals. Of about 1,600 whose remaining atoms another calculation also reached, a fifth were over 10% lower with the rest in its lowest known form. RPBE's removal energies can be far below the others'. In one test each on Si, TiN and HfO₂, relaxing the slabs in RPBE at its own volume raised them by 1, 5 and 19% (up to 0.65 eV), which closed under a fifth of that difference. A second search, twice as hard and from another seed, ended over 0.05 eV a cell above or below the first in 3 of 78 plain overlayers, and in 33 of 76 rebuilt layers. Those 33 differed by a median 3% of the mean reaction energy (0.04 eV), and four by over 10%. On the same structures and one k-point, VASP differed from our DFT code by a mean 0.7% in both 173 reaction energies (0.01 eV) and 100 removal energies (0.03 eV). Lower structures can still have been missed. A rebuilt layer's shift of levels depends on the structure that its search ended in, which all the methods share. In 76 such layers a second search moved it by a mean 22% (0.24 eV) in r²SCAN+rVV10, and by up to 2 eV, with a change of sign. It moved 78 plain overlayers' shifts by a mean 4%, and seven of those by 0.05 to 0.5 eV.", "lowest_structure_in_r²SCAN+rVV10": "Back bonds broken in the cell: 2. Added atoms that lie beneath a neighbour: 0.", "reaction_energies_eV (negative is downhill)": [{"reaction": "1/2 O₂(g) → O(surface)", "mean_from_the_starting_surface": {"r²SCAN+rVV10": -2.61, "RPBE": -1.86, "rev-vdW-DF2": -2.38, "HSE06": -2.32}, "methods_on_its_sign": "they agree", "mean_from_1_to_2_in_the_cell": {"r²SCAN+rVV10": -2.6, "RPBE": -1.87, "rev-vdW-DF2": -2.38, "HSE06": -2.31}}, {"reaction": "O(g) → O(surface)", "mean_from_the_starting_surface": {"r²SCAN+rVV10": -5.45, "RPBE": -4.75, "rev-vdW-DF2": -5.46, "HSE06": -5.03}, "methods_on_its_sign": "they agree"}, {"reaction": "H₂O(g) → O(surface) + H₂(g)", "mean_from_the_starting_surface": {"r²SCAN+rVV10": -0.13, "RPBE": 0.5, "rev-vdW-DF2": 0.04, "HSE06": 0.3}, "methods_on_its_sign": "they disagree"}], "taking_off_an_atom": {"about": "The energy to take one atom of the surface into the gas, alone or with ligands from within 5 Å. PET-MAD-S ranked up to 12 unlike atoms that have enough within that reach, mostly with only their own and the nearest others, and DFT relaxed what the easiest of those left behind. That had no further search, so each value is an upper bound on its reaction's energy in this cell. A lone atom was taken from a modified site. Bonds and moves are net changes, since a like atom can drop into the hole. Only these products were tried.", "from_this_surface": [{"leaves_as": "GeCl(g)", "its_unpaired_electrons_in_r²SCAN+rVV10": 1, "energy_eV": {"r²SCAN+rVV10": 4.48, "RPBE": 2.84, "rev-vdW-DF2": 3.73, "HSE06": 4.0}, "methods_on_the_sign": "they agree", "bonds_cut": {"Ge–Ge": 2, "Ge–O": 1}, "net_bonds_gained_by_the_rest": {"Ge–O": 1}, "its_ligands": "It had 1 of its 1 ligand already.", "atoms_tried": 6, "largest_move_of_the_rest_Å": 1.83}, {"leaves_as": "GeO(g)", "its_unpaired_electrons_in_r²SCAN+rVV10": 0, "energy_eV": {"r²SCAN+rVV10": 3.84, "RPBE": 2.26, "rev-vdW-DF2": 2.74, "HSE06": 3.58}, "methods_on_the_sign": "they agree", "bonds_cut": {"Ge–Ge": 2, "Ge–Cl": 1, "Ge–O": 1}, "net_bonds_gained_by_the_rest": {"Ge–Cl": 2}, "its_ligands": "It had 1 of its 1 ligand already.", "atoms_tried": 4, "largest_move_of_the_rest_Å": 2.11}], "from_the_starting_surface": [{"leaves_as": "GeCl(g)", "its_unpaired_electrons_in_r²SCAN+rVV10": 1, "energy_eV": {"r²SCAN+rVV10": 4.75, "RPBE": 3.36, "rev-vdW-DF2": 3.96, "HSE06": 4.51}, "methods_on_the_sign": "they agree", "bonds_cut": {"Ge–Ge": 3}, "its_ligands": "It had 1 of its 1 ligand already.", "atoms_tried": 2, "largest_move_of_the_rest_Å": 1.55, "with_the_rest_in_its_lowest_known_form": {"about": "Another calculation reached a lower structure of the remaining atoms, from another starting surface on the same held atoms. Getting there from this one may take several hops, which weren't calculated.", "energy_eV": {"r²SCAN+rVV10": 4.51, "RPBE": 3.48, "rev-vdW-DF2": 3.78, "HSE06": 4.32}}}]}, "the_modified_layer": {"about": "All in r²SCAN+rVV10, as means over each group. For the surface's own atoms, two numbers are the values before and after the modification. Bonds are judged by distance. A back bond joins two of the starting surface's atoms, other than H and terminal groups, and counts as broken once it's 25% longer or another atom has gone into it. ICOHP (more negative for a stronger covalent bond, and not a bond energy) and the bond order ICOBI come from our DFT code's own, still provisional projection, and compare only between bonds of the same elements. Bader's charges are left out where their basins are in doubt. Löwdin's depend on the projection, and show only trends.", "added_atoms": [{"atoms": "2 O, bonded to 2 Ge", "height_over_those_Å": 0.7, "Bader_charge_e": -1.24, "Löwdin_charge_e": -0.71, "O–Ge": {"length_Å": 1.775, "ICOHP_eV": -7.3, "ICOBI": 0.79}}], "lowest_and_highest_added_atom_over_the_starting_top_Å": [-1.28, -1.28], "mean_distance_to_the_nearest_like_added_atom_Å": {"O": 4.03}, "the_surface's_atoms": [{"atoms": "4 Ge, bonded to 1 O of the added atoms", "rise_Å": 0.04, "Bader_charge_e": [0.52, 1.15], "change_of_Löwdin_charge_e": 0.45, "back_bonds_an_atom": {"before": 3.0, "kept": 2.0, "broken": 1.0}, "kept_back_bonds": {"to": "Ge", "length_Å": [2.448, 2.435], "ICOHP_eV": [-5.19, -5.31], "ICOBI": [0.858, 0.825]}}], "broken_back_bonds_in_the_cell": 2}, "levels_eV": {"about": "The edges are the highest filled and lowest empty levels on the mesh, from the vacuum over the top face. The whole slab's are often states of its untreated back, so the upper half's take only levels with a third or more of their weight above about the starting slab's middle, and can jump by 1 eV or more as a level crosses that share. They are a thin slab's, which may be surface states, and aren't the bulk's ionisation energy or electron affinity.", "edges": {"r²SCAN+rVV10": {"before": {"whole_slab": [-6.4, -5.08], "upper_half": [-6.4, -5.08]}, "after": {"whole_slab": [-6.39, -5.08], "upper_half": [-6.39, -5.08]}}, "HSE06": {"before": {"whole_slab": [-6.65, -4.92], "upper_half": [-6.65, -4.92]}, "after": {"whole_slab": [-6.67, -4.98], "upper_half": [-6.67, -4.98]}}}, "rise_of_the_vacuum_level_over_the_held_atoms'_potential": {"r²SCAN+rVV10": 0.12, "RPBE": 0.1, "rev-vdW-DF2": 0.12, "HSE06": 0.13}}, "other_structures": {"others_that_r²SCAN+rVV10_relaxed_to_within_0.01_to_0.2_eV_a_cell": 0}, "structure": {"about": "Relaxed in r²SCAN+rVV10, in Cartesian Å, and without its 56 deepest atoms.", "cell": [[11.313, 0.0, 0.0], [0.0, 11.313, 0.0], [0.0, 0.0, 31.0]], "added": ["O 7.08 4.26 12.01", "O 4.23 1.41 12.01"], "others": ["Cl 8.61 8.29 13.34", "Cl 0.20 11.19 13.34", "Cl 11.11 5.78 13.34", "Cl 2.71 8.69 13.34", "Cl 9.14 2.19 13.01", "Cl 5.02 6.31 13.01", "Cl 6.30 10.66 13.01", "Cl 2.17 3.47 13.01", "Ge 5.93 5.41 11.30", "Ge 8.23 3.10 11.30", "Ge 3.08 2.56 11.30", "Ge 5.39 0.25 11.30", "Ge 9.02 7.96 11.26", "Ge 0.53 10.78 11.26", "Ge 2.30 9.02 11.26", "Ge 10.78 6.19 11.26", "Ge 1.36 7.12 10.03", "Ge 9.95 9.85 10.03", "Ge 7.14 7.05 9.98", "Ge 9.88 4.31 9.98", "Ge 4.17 9.92 9.98", "Ge 1.44 1.35 9.98", "Ge 4.28 4.20 9.97", "Ge 7.03 1.45 9.97"]}, "run_times": ["r²SCAN+rVV10 relaxation of the starting surface in our DFT code, with other functionals' single points (80 atoms): 775 s on 16 vCPUs (AMD EPYC).", "r²SCAN+rVV10 relaxations of a gas in our DFT code, with other functionals' single points, 6 runs (1 to 3 atoms): 29 to 800 s each on 8 vCPUs (AMD EPYC).", "relaxations with the treatment undone, on the learned potential PET-MAD-S (1.6): 59 s on 16 vCPUs (Intel Xeon).", "r²SCAN+rVV10 relaxations of the surfaces that products leave behind, in our DFT code, with other functionals' single points (78 atoms): 4,196 s on 16 vCPUs (Intel Xeon).", "HSE06 single points in our DFT code, from r²SCAN+rVV10's states, 2 runs (80 to 82 atoms): 105 to 158 s each on one H100.", "a look for atoms to remove, on the learned potential PET-MAD-S (1.6): 32 s on 16 vCPUs (Intel Xeon).", "basin hopping on the learned potentials PET-MAD-XS and PET-MAD-S (1.6), 2 runs (82 atoms): 687 to 724 s each on 16 vCPUs (AMD EPYC).", "r²SCAN+rVV10 relaxations of a coverage's candidates in our DFT code, with other functionals' single points (82 atoms): 2,012 s on 16 vCPUs (AMD EPYC).", "r²SCAN+rVV10 relaxations of the surfaces that products leave behind, in our DFT code, with other functionals' single points, 2 runs (80 atoms): 3,766 to 4,318 s each on 32 vCPUs (AMD EPYC 9755, Intel Xeon)."]}